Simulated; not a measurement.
{"formula": "C28H14F10N4", "space_group": "P-1", "property": "Bader charges", "method": {"name": "r²SCAN+rVV10, with Bader's analysis of the density", "program": "our DFT code", "known_error": "In our tests on over 100 crystals, our DFT code's and VASP's mean charges of an element differed by 0.01 e in the median, and by about 0.3 e at most, in perchlorates, where our DFT code's match a calculation with all the electrons."}, "notes": ["Sites are numbered by element in the order of the structure's list, and are given only where an element's atoms differ by 0.05 e or more.", "A Bader charge is not an oxidation state: in a salt it's usually smaller, and in an alloy it also counts how the atoms share the space.", "Our own script averages the atoms' charges, and gives any maximum of the density on a bond between two like atoms of a non-metal or metalloid to those atoms.", "The remaining notes are on the crystal's structure and ground state.", "In a crystal of molecules, the gap in r²SCAN+rVV10 was typically 35 to 45% narrower than by G₀W₀ in our tests."], "values": {"mean_charges_e": {"C": 0.32, "H": 0.08, "N": -0.81, "F": -0.67}, "charges_of_unlike_sites_e": {"C1": 0.61, "C2": 0.73, "C3": 0.66, "C4": 0.09, "C5": 0.63, "C6": 0.65, "C7": 0.64, "C8": -0.05, "C9": -0.04, "C10": 0.68, "C11": -0.02, "C12": -0.05, "C13": -0.03, "C14": -0.05}, "mean_basin_volumes_Å3": {"C": 9.4, "H": 6.6, "N": 15.0, "F": 15.4}}, "structure": {"cell": {"a": 7.24, "b": 7.512, "c": 11.567, "alpha": 96.77, "beta": 90.73, "gamma": 109.05}, "sites": [["C", "2i", 0.0281, 0.4445, 0.3167], ["C", "2i", 0.0223, 0.1858, 0.4292], ["C", "2i", 0.0189, 0.4822, 0.7795], ["C", "2i", 0.034, 0.7506, 0.6748], ["C", "2i", 0.1465, 0.8698, 0.7708], ["C", "2i", 0.1331, 0.6048, 0.8717], ["C", "2i", 0.1952, 0.7988, 0.8674], ["C", "2i", 0.3537, 0.1718, 0.1956], ["C", "2i", 0.3611, 0.3195, 0.132], ["C", "2i", 0.4317, 0.0533, 0.3732], ["C", "2i", 0.4394, 0.21, 0.3089], ["C", "2i", 0.4516, 0.5071, 0.1817], ["C", "2i", 0.4638, 0.4533, 0.705], ["C", "2i", 0.4687, 0.6008, 0.6423], ["H", "2i", 0.1193, 0.2937, 0.4943], ["H", "2i", 0.2822, 0.0256, 0.1579], ["H", "2i", 0.296, 0.2884, 0.0439], ["H", "2i", 0.3553, 0.9084, 0.332], ["H", "2i", 0.3939, 0.3077, 0.6656], ["H", "2i", 0.4024, 0.5735, 0.5547], ["H", "2i", 0.4568, 0.6226, 0.1322], ["N", "2i", 0.0376, 0.9895, 0.5532], ["N", "2i", 0.4882, 0.9168, 0.5232], ["F", "2i", 0.0434, 0.7041, 0.2158], ["F", "2i", 0.1372, 0.5676, 0.4039], ["F", "2i", 0.2127, 0.0574, 0.7731], ["F", "2i", 0.1837, 0.5374, 0.9638], ["F", "2i", 0.3047, 0.9167, 0.9561]], "relaxed_in": "r²SCAN+rVV10", "starting_structure": "a measured one from the Crystallography Open Database"}, "ground_state": {"method": "r²SCAN+rVV10", "program": "our DFT code", "energy_above_hull_meV_per_atom": 406, "magnetic_order": "none"}, "notes_on_the_results": {"notes": ["The basins leave out 4% of the cell, where the density is under 0.001 electrons per bohr³.", "The remaining notes are on the crystal's structure and ground state.", "Its volume ends 6% smaller than in the measured structure from which it began. The calculation leaves out thermal and zero-point expansion."]}, "run_times": {"this_property": ["Our DFT code, r²SCAN+rVV10 single point with Bader charges (56 atoms, 75 k-points): 46 s on 16 vCPUs (Intel Xeon)."]}}